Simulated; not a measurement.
{"formula": "Ba7Pt3", "space_group": "P6_3mc", "property": "Bader charges", "method": {"name": "r²SCAN, with Bader's analysis of an all-electron density by linearised augmented plane waves (LAPW), on the structure that was relaxed by PAW", "program": "The DFT code, after a first analysis in the DFT code", "known_error": "LAPW is used since a first analysis by PAW showed a very flat density between the atoms. There a small change of the density can create, remove or multiply the electrons outside the atoms, and the DFT code warns that even a small error or strain can change an atom's charge by over 1 e. We give no figure for LAPW's own error, and these values are for one functional, one volume and one k-mesh, and for its default basis. A larger basis can still change or remove a faint maximum."}, "notes": ["Sites are numbered by element in the order of the structure's list, and are given only where an element's atoms differ by 0.05 e or more.", "A Bader charge is not an oxidation state: in a salt it's usually smaller, and in an alloy it also counts how the atoms share the space.", "Our own script averages the atoms' charges, and gives any maximum of the density on a bond between two like atoms of a non-metal or metalloid to those atoms.", "Electrons between the atoms, as in an electride, count as an atom's unless the density has a maximum there.", "The values leave out spin–orbit coupling."], "caution": "The crystal's structure or ground state is in some doubt; see the notes after the results.", "structure": {"cell": {"a": 11.172, "c": 7.453}, "sites": [["Ba", "2b", "1/3", "2/3", 0], ["Ba", "6c", 0.1239, 0.8761, 0.221], ["Ba", "6c", 0.4595, 0.5405, 0.5648], ["Pt", "6c", 0.1895, 0.8105, 0.8141]], "relaxed_in": "r²SCAN", "starting_structure": "a calculated one from the Open Quantum Materials Database"}, "values": {"mean_charges_e": {"Ba": 0.82, "Pt": -1.9}, "charges_of_unlike_sites_e": {"Ba1": 0.82, "Ba2": 0.9, "Ba3": 0.75}, "mean_basin_volumes_Å3": {"Ba": 38.3, "Pt": 44.2}, "electrons_outside_the_atoms_per_formula_unit": 0.08}, "ground_state": {"method": "r²SCAN", "program": "dft", "energy_above_hull_meV_per_atom": 64, "magnetic_order": "ferromagnetic", "kind_of_order_is_decided_in_this_method": false}, "notes_on_the_results": {"notes": ["The density has maxima away from the nuclei, whose 0.08 electrons per formula unit belong to no atom.", "Those maxima are faint: on the way to a nearby nucleus the density falls by at most 0.07%. The charges of a formula unit's atoms add up to the electrons outside the atoms, and so depend on them too.", "No other run in this record confirms LAPW's figures.", "The LAPW run was spin-polarised, and its cell of 20 atoms ended with an absolute magnetisation of 1.64 μB, for the first analysis's 1.60. Its warning lost_moment compares with the moments that it began with.", "The remaining notes are on the crystal's structure and ground state.", "Another structure of this formula, one built by analogy with a form of Sr₇Pt₃, in space group Pnma, lies 12 meV per atom below the crystal.", "The magnetic order is undecided, since no order with opposed spins was tried. DFT often gives a metal weak moments that the real one lacks, so this one's may not be real."]}, "run_times": {"this_property": ["r²SCAN single point with Bader charges (20 atoms, 175 k-points, spin-polarised): 3.7 min on 16 vCPUs (Intel Xeon).", "r²SCAN all-electron LAPW single point with Bader charges (20 atoms, 175 k-points, spin-polarised): 27 min on 16 vCPUs (Intel Xeon).", "Together these used 8.3 vCPU-hours."]}}